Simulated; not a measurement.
{"formula": "Ag2PbSeS", "space_group": "I4cm", "property": "relaxed structure and formation energy", "method": {"name": "r²SCAN+rVV10", "program": "dft"}, "notes": ["A learned potential took the relaxation's first steps, and DFT finished it. No distortion of lower symmetry was looked for, except any that an order of spins or orbitals brings, so the crystal may be unstable against one.", "The values with spin–orbit coupling rest on a further run, with no atom moved. All the others leave it out. In our tests on four compounds of Pb, formation energies lay 0.12 eV per atom below measured enthalpies on average without the coupling, and 0.03 below with it.", "The hull is built from a list of measured and predicted phases of these elements, in the same method. Most of those were relaxed by a learned potential and then loosely by DFT, which in a few left the potential's cell as it was.", "In our tests the cohesive energies of 22 transition metals missed by 0.4 eV per atom on average, and a compound carries its elements' errors in proportion.", "Without spin–orbit coupling, which lowers free atoms of Tl, Pb, Bi and Po, the cohesive energy is too high.", "The formation energy is relative to fcc Ag, fcc Pb, trigonal Se and orthorhombic S₈.", "Our list of phases has no other structure of this formula, so none was compared.", "Its two gaps alone don't show whether spin–orbit coupling has inverted the bands.", "r²SCAN+rVV10 puts Cu's and Ag's filled d levels too high, so such a compound's gap is typically 0.6 to 1.1 eV too narrow, and can close.", "With spin–orbit coupling a gap in r²SCAN+rVV10 is usually too narrow, unless the bands are inverted, so it needn't be nearer the real one than the gap without."], "values": {"formation_energy_eV_per_atom": -0.29, "energy_above_hull_meV_per_atom": 54, "cohesive_energy_eV_per_atom": 3.33, "band_gap_eV": 0.77, "gap_is_direct": true, "least_direct_gap_eV": 0.77, "density_g_per_cm3": 7.4, "volume_Å3_per_atom": 23.98, "magnetic_order": "none", "formation_energy_with_spin_orbit_eV_per_atom": -0.248, "band_gap_with_spin_orbit_eV": 0.28, "least_direct_gap_with_spin_orbit_eV": 0.29, "dimensions_of_bonding": 3, "is_polar": true, "nearest_neighbours_Å": {"Ag–S": 2.52, "Pb–S": 2.69, "Ag–Se": 2.71}, "neighbours": {"Ag": "2 S at 2.52 Å, 1 Se at 2.71 Å and 5 Ag (1 at 2.88 and 4 at 3.25 Å)", "Pb": "1 S at 2.69 Å and 4 Se at 3.09 Å [PbSSe₄ square pyramid]", "Se": "2 Ag at 2.71 Å (64° apart) and 4 Pb at 3.09 Å", "S": "4 Ag at 2.52 Å and 1 Pb at 2.69 Å"}, "shortest_distances_of_other_pairs_Å": {"Ag–Pb": 3.46}, "lowest_mixture_of_other_formulas": [{"formula": "Ag2Se", "space_group": "P2_12_12_1", "share_of_atoms": 0.6, "formation_energy_eV_per_atom": -0.125, "structure_is_from": "the Materials Project"}, {"formula": "PbS", "space_group": "Fm-3m", "share_of_atoms": 0.4, "formation_energy_eV_per_atom": -0.671, "structure_is_from": "the Materials Project"}], "energy_above_that_mixture_meV_per_atom": 54}, "structure": {"cell": {"a": 6.151, "c": 12.676}, "sites": [["Ag", "8c", 0.1657, 0.6657, 0], ["Pb", "4a", 0, 0, 0.2048], ["Se", "4b", 0.5, 0, 0.1814], ["S", "4a", 0, 0, 0.4173]], "relaxed_in": "r²SCAN+rVV10", "before_relaxation": {"source": "a calculated one from the Alexandria database", "space_group": "I4cm", "cell": {"a": 6.187, "c": 13.14}, "sites": [["Ag", "8c", 0.1702, 0.6702, 0], ["Pb", "4a", 0, 0, 0.2071], ["Se", "4b", 0.5, 0, 0.1742], ["S", "4a", 0, 0, 0.4156]]}}, "notes_on_the_results": {"notes": ["Through its 1 Se and 2 S, Ag shares corners with 7 Ag (Ag–Se/S–Ag 64 to 131°) and 6 Pb. Through its 4 Se and 1 S, Pb shares edges with 4 Pb, and corners with 12 Ag and 4 Pb (Pb–Se–Pb 169°).", "No moments survive from a start with parallel spins.", "The band gap is direct, at the zone-boundary point k = (0.5, 0.5, 0). Here k is in the reciprocal axes of the conventional cell."], "on_the_method": {"known_error": "On compounds with a large volume per atom in our tests, it missed measured formation enthalpies by 0.06 eV per atom and volumes by 1.7% on average. Its competing phases and elements may have used any of our builds. Put on one zero, their energies agreed within 0.13 meV per atom in nine of ten, but about one magnetic run in fifty ended in another state."}}, "run_times": {"relaxation_and_ground_state": ["The learned potential PET-MAD, first guess at the structure, which DFT may not use (10 atoms): 18 s on 4 vCPUs (AMD EPYC).", "r²SCAN+rVV10 single point, 3 runs (10 atoms): from 20 s (75 k-points) to 27 s (36 k-points, spin-polarised) on 4 vCPUs (Intel Xeon), summing to 73 s.", "r²SCAN+rVV10 relaxation (10 atoms, 36 k-points, 7 steps): 38 s on 4 vCPUs (Intel Xeon).", "r²SCAN+rVV10 single point with band energies (10 atoms, 5×5×5 k-mesh, bands at 61 k-points): 14 s on 16 vCPUs (Intel Xeon).", "r²SCAN+rVV10 single point with band energies (10 atoms, 5×5×5 k-mesh, bands at 4 k-points): 24 s on 4 vCPUs (Intel Xeon).", "r²SCAN+rVV10+SOC single point with band energies, 2 runs (10 atoms, 75 k-points): 20 s (bands at 8 k-points) and 30 s (with a search for the band edges over many further k-points) on 16 vCPUs (Intel Xeon).", "Together these used 27 vCPU-minutes."]}}